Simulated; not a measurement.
{"fragment": "HfF4", "formula": "HfF4", "face": "HfN(100)", "about": "Part of a network of reactions for the thermal atomic layer deposition of HfN on itself. The slab was cut from the crystal at rev-vdW-DF2's lattice (a = 4.529 Å), and is 6.9 Å thick, with its lowest 50% of atoms held and Hf and N outermost. In rev-vdW-DF2 it had the lowest surface energy of 6 endings with the film's own formula, of 6 low-index faces that aren't polar, each in its smallest cell. In rev-vdW-DF2's tests of this slab with Cl, CO and an adatom, a finer k-mesh than the energies' moved an energy of adsorption by up to 0.02 eV (1.1%), a wider cell (where the site was the same) by 0.01 eV (0.6%), and more held layers by 0.07 eV (3.0%), where the percentages are of those energies' mean size. Its low work function can bring the program's warning of density in the vacuum, but 7.5 Å more vacuum moved the energies of NH₃, NH₂ and Br by at most 0.001 eV (0.1% of their binding). Vibrations are taken on a rigid slab, so by the reduced mass the stretch of a bond to one of its N, other than H's, can be a quarter or more too low.", "method": "Plane-wave PAW DFT. rev-vdW-DF2 made the structures and vibrations, from starts that learned potentials proposed, and r²SCAN+rVV10, optB88-vdW and RPBE are single points on those structures. optB88-vdW is close kin to rev-vdW-DF2, so their agreement shows little, and RPBE has no dispersion, so it binds large fragments too weakly. A star marks what is adsorbed. Each fragment is alone in its cell on a clean face, where a film that grows is crowded and rough. Energies are electronic, with no zero-point energy unless they say so. The slab is Hf40N40, with its lowest 40 atoms held, in a cell of 1.03 nm² by 25 Å, with a dipole correction. Its k-mesh is 2×2 shifted for structures and 3×3 for energies, which are extrapolated from a Gaussian smearing of 0.2 eV. Each energy had a search for lower electronic states. rev-vdW-DF2's also tested for a magnet, and the other methods have spin only where it found one. Free molecules and solids were relaxed in rev-vdW-DF2 too, in cells and meshes of their own, and each method has one cutoff for them and the slab. Atoms count as bonded within 1.22 times the sum of their covalent radii plus 0.1 Å, and hollows of different stacking aren't told apart. Wavenumbers are with the slab held still, so by the reduced mass the stretch of a bond to one of its atoms is too low, by up to about half where that atom is much the lighter.", "search": "The learned potential PET-MAD relaxed 112 starts, which were made by bringing the free molecule down onto the face, and as that could put its centre on the slab, 72 more that were docked. It then tried 96 changes to the lowest. Another learned potential relaxed 144 more starts. DFT relaxed 3 of the proposed structures.", "known_errors": ["Against 9 binding energies of H, O and small molecules on Ru, Rh and Ir, derived from measurements, the mean absolute error was 0.33 eV (29% of the mean size) in rev-vdW-DF2, 0.49 (43%) in r²SCAN+rVV10, 0.33 (29%) in optB88-vdW and 0.29 (25%) in RPBE. In rev-vdW-DF2, all of them were too strong. RPBE's error is mostly that of NH₃ and two alkanes, which it binds too weakly or not at all. In rev-vdW-DF2, 7 differences between them of over 0.2 eV (0.61 on average) were 25% off, and 100% had the right sign. So rev-vdW-DF2 missed our pass mark (0.2 eV and 25%, with differences under 50% off and 85% right in sign). Trends between faces are barely tested. No measured case had a halogen, a precursor or a large ligand, or was on Mo or a compound.", "In all 26 whole reactions that were checked against tabulated enthalpies (of metal halides, carbonyls and RuO₄), all four methods put the way from the gaseous precursor to the film too far uphill, by a mean 1.6 to 1.9 eV a molecule (47% to 57% of the mean size). Their spread doesn't show this error, and how it's shared among the steps is unknown.", "A random 75 early fragments were searched again, about three times as hard and from another seed. In rev-vdW-DF2 that found a state over 0.1 eV lower (3% of a mean formation energy) in 6 of them, by at most 0.8 eV. The larger ones among them had had about 50 to 65 starts on PET-MAD, where later ones have 112."], "adsorption_energy_eV": {"reaction": "HfF4(g) → HfF4*", "rev-vdW-DF2": -3.23, "r²SCAN+rVV10": -3.99, "optB88-vdW": -3.47, "RPBE": -2.07, "range": "1.92 eV, 60% of their mean size (0.76 eV without RPBE)", "signs": "agree"}, "formation_energy_eV": {"reaction": "Hf(solid) + 4 HF(g) → HfF4* + 2 H2(g)", "rev-vdW-DF2": -9.63, "r²SCAN+rVV10": -10.6, "optB88-vdW": -10.19, "RPBE": -8.52, "range": "2.08 eV, 21% of their mean size (0.97 eV without RPBE)", "signs": "agree"}, "desorption": {"about": "Whole, by detailed balance with an ideal gas, assuming that every collision sticks with no barrier, on 15 sites a nm². It may react sooner. The adsorbate's atoms vibrate harmonically on a rigid slab, with imaginary modes and those under 50 cm⁻¹ raised to that, which understates the entropy of what is loosely bound.", "°C": [200, 300, 400], "rev-vdW-DF2_zero_point_change_on_adsorbing_eV": 0.02, "free_energy_of_adsorption_at_10_Pa_eV": {"rev-vdW-DF2": [-1.89, -1.63, -1.36], "r²SCAN+rVV10": [-2.65, -2.38, -2.12], "optB88-vdW": [-2.13, -1.87, -1.6], "RPBE": [-0.73, -0.46, -0.2]}, "log10_rate_constant_per_s": {"rev-vdW-DF2": [-16.5, -10.6, -6.6], "r²SCAN+rVV10": [-24.5, -17.3, -12.2], "optB88-vdW": [-19.0, -12.7, -8.4], "RPBE": [-4.0, -0.4, 2.2], "range": [20.5, 16.9, 14.4], "range_without_RPBE": [8.0, 6.7, 5.6]}}, "in_rev-vdW-DF2": {"bonded": "Hf to 4 Hf and 1 N; F to 1 Hf (×3)", "bonds_to_the_slab_Å": {"Hf1–N(s)": [2.3], "Hf1–Hf(s)": [3.12, 3.31, 3.31, 3.43], "F3–Hf(s)": [2.2], "F4–Hf(s)": [2.13], "F5–Hf(s)": [2.2]}, "own_bonds_Å": {"Hf1–F2": 1.91, "Hf1–F3": 2.06, "Hf1–F4": 2.16, "Hf1–F5": 2.06}, "bader_charge_e": -0.91, "bader_charges_e": {"Hf1": 2.11, "F2": -0.71, "F3": -0.77, "F4": -0.77, "F5": -0.77}, "work_function_eV": {"clean": 2.87, "with_it": 3.95}, "d_band_centre_of_the_bonded_atoms_when_clean_eV": 1.44, "largest_move_of_a_slab_atom_Å": 0.13, "wavenumbers_cm-1": "65 77 88 106 129 141 170 210 309 319 327 367 419 431 610", "poses_and_their_eV_above_it_on_the_structures_mesh": [["Hf to 4 Hf and 1 N; F to 1 Hf (×3)", 0.0], ["Hf to 4 Hf and 1 N; F to 1 Hf (×4)", 0.02]], "structure_Å": "Hf1 0.00 0.00 2.28; F2 0.42 0.84 3.95; F3 -1.94 0.68 2.12; F4 -0.96 -1.92 2.07; F5 1.71 -1.15 2.12; Hf(s) 1.98 -1.25 -0.06; Hf(s) -1.13 -2.27 -0.03; Hf(s) 0.94 1.87 -0.03; Hf(s) -2.18 0.84 -0.06; N(s) -0.11 -0.23 -0.01"}, "run_times": ["a search for a fragment's poses with the learned potential PET-MAD (85 atoms): 910 s on 16 vCPUs (Intel Xeon).", "relaxations with a learned potential, and not DFT (85 atoms): 18 s on one shared H100.", "rev-vdW-DF2 relaxation of a slab, 4 runs (80 to 85 atoms): 41 to 388 s each on 16 vCPUs (AMD EPYC, Intel Xeon).", "rev-vdW-DF2 single point on a slab, with a search for lower electronic states, 4 runs (80 to 85 atoms): 50 to 641 s each on 16 vCPUs (AMD EPYC, Intel Xeon).", "r²SCAN+rVV10 single point on a slab, with a search for lower electronic states, 2 runs (80 to 85 atoms): 185 to 220 s each on 16 vCPUs (AMD EPYC).", "optB88-vdW single point on a slab, with a search for lower electronic states, 2 runs (80 to 85 atoms): 68 to 112 s each on 16 vCPUs (AMD EPYC, Intel Xeon).", "RPBE single point on a slab, with a search for lower electronic states, 2 runs (80 to 85 atoms): 60 to 174 s each on 16 vCPUs (AMD EPYC, Intel Xeon).", "rev-vdW-DF2 force constants of an adsorbate by finite differences in the DFT code (85 atoms): 660 s on 16 vCPUs (AMD EPYC)."]}